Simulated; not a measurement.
{"formula": "CaIrZn2", "space_group": "Cmcm", "property": "Mössbauer parameters", "of": {"nucleus": "193Ir"}, "method": {"name": "r²SCAN", "program": "dft", "known_error": "These runs use's own PAW data, which differ from the ground state's."}, "notes": ["Spin–orbit coupling is left out, which can move the gradients at and beside Ir. In our tests it moved some heavy elements' by next to nothing, and Bi's in Bi₂Se₃ by over half."], "caution": "The crystal's structure or ground state is in some doubt; see the notes after the results.", "values": {"sites": {"Ir": {"isomer_shift_mm_per_s": 0.93, "quadrupole_splitting_mm_per_s": 0.52, "Vzz_1e21_V_per_m2": 3.07, "asymmetry": 0.8, "Vzz_axis": "along b"}}}, "structure": {"cell": {"a": 4.176, "b": 10.26, "c": 7.055}, "sites": [["Ca", "4c", 0, 0.066, 0.25], ["Ir", "4c", 0, 0.7827, 0.25], ["Zn", "8f", 0, 0.345, 0.0602]], "relaxed_in": "r²SCAN", "starting_structure": "a calculated one from the Open Quantum Materials Database"}, "ground_state": {"method": "r²SCAN", "program": "dft", "energy_above_hull_meV_per_atom": 66, "magnetic_order": "none"}, "notes_on_the_results": {"notes": ["The parameters are for atoms at rest. Velocities are for the γ ray of 73 keV. The splitting has the sign of eQVzz, for the ground level's tabulated quadrupole moment Q of +751 mb (Stone, IAEA, INDC(NDS)-0833, 2021).", "At Ir, a coarser mesh of k-points changes the quadrupole splitting by 0.05 mm/s.", "By Löwdin's projections in the DFT code, Ir's d orbitals hold 8.62 electrons, and dxy + dx²−y² − (dxz + dyz)/2 − dz² is −0.03, with z along the axis of Vzz. These counts move charge from anions to cations, so they compare only between sites with like neighbours, and to about 0.03 electron. A positive imbalance makes Vzz more positive, but uneven p orbitals, which aren't counted, often outweigh it.", "The isomer shift is against Ir metal, from the density at the nucleus by a straight line that is fitted to the measured shifts of 7 sites. So few sites make the known error itself unsure, and five of them are complex ions, which we calculated in salts of our own choice.", "The remaining notes are on the crystal's structure and ground state.", "The crystal lies 66 meV per atom above another structure of this formula, one built by analogy with a form of CaIrGa₂, in space group Pnma."]}, "run_times": {"this_property": ["r²SCAN single point with electric field gradients (8 atoms, 2,700 k-points): 2.0 min on 4 vCPUs (Intel Xeon).", "r²SCAN single point with electric field gradients on a coarser k-mesh as a check (8 atoms, 1,344 k-points): 28 s on 4 vCPUs (Intel Xeon).", "r²SCAN single point (8 atoms, 576 k-points): 24 s on 4 vCPUs (AMD EPYC).", "Together these used 12 vCPU-minutes."]}}